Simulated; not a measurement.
{"material": "amorphous C₆₆H₃₄ at 2.279 g/cm³", "family": "covalent amorphous films", "design": {"base": "C", "second": "H", "second_percent": 34, "third": null, "third_percent": 0, "fourth": null, "fourth_percent": 0, "packing": 85}, "nominal_atomic_percent": {"C": 66.0, "H": 34.0}, "method": "One cell of this glass, which learned potentials quenched from the melt and DFT then relaxed. One cell's values scatter about the glass's. Springs hindered gas molecules from forming while it was hot, and where there is Si they also hinder any O from bonding to C or H. The density is an input. So fast a quench leaves far more dangling bonds than a real film has, and the composition may really crystallise or unmix. VASP then calculated the cells in r²SCAN+rVV10 at one k-point, without spin. A cell counts as relaxed if no force is over 0.15 eV/Å. A learned potential proposes how the ions follow a strain or a field, and directions in which it slides are pinned. That can leave one cell's modulus a fifth too high. The moduli are Voigt's averages, an upper bound. Neighbours are counted within 0.4 Å of the sum of their covalent radii but not across four-membered rings, and their means are over the atoms other than hydrogen. The mean bond length averages each kind of bond's median, and leaves out bonds to hydrogen. The formation energy is from the elements' crystals and molecules, whose runs had their own cutoff and k-meshes, with no correction. The electrons' responses are plain r²SCAN's. The spectrum is of independent electrons on a finer mesh, with the empty bands raised by HSE06's shift. The index is at 633 nm, from ε∞ in a finite field, with that spectrum's dispersion. A defect's absorption can pull a cell's index below √ε∞.", "check_against_measurements": {"summary": "Against measurements on deposited films, at their measured densities, this method's mean error, and its root-mean-square error in a change, were: Young's modulus 15% high and 31% (9 cases, and 4 with no value); index 31% high and 76% (10 cases, and 7 with no value); dielectric constant κ 4% low and 23% (13 cases, and 1 with no value). Over amorphous materials of all sorts, they were 1% high and 2% for 50 bond lengths, and 1% high and 13% for 53 coordination numbers. The index did no better than predicting no change. No formation energy or thermal conductivity was compared.", "properties": {"Young's modulus": {"bar": "missed, with an error in a change of 31%, against a bar of 22% and 143% for predicting no change", "least_change_taken_as_resolved": "37%"}, "dielectric constant κ": {"bar": "missed, with an error in a change of 23%, against a bar of 15% and 40% for predicting no change", "least_change_taken_as_resolved": "27%"}, "mean bond length": {"bar": "missed, with an error in a change of 2.7% among films, against a bar of 2% and 22% for predicting no change", "least_change_taken_as_resolved": "4%"}, "mean coordination number": {"bar": "missed, with an error in a change of 13% (15% among films), against a bar of 10% and 69% for predicting no change", "least_change_taken_as_resolved": "17%"}}, "failed": {"refractive index": "an error in a change of 76%, against a bar of 3.5% and 18% for predicting no change"}}, "atoms_in_the_cell": {"C": 85, "H": 44}, "density_g_per_cm3": 2.279, "youngs_modulus_gpa": 289.863, "mean_coordination": 3.482, "mean_bond_length_angstrom": 1.488, "formation_energy_ev_per_atom": 0.26, "pressure_gpa": 13.737, "bulk_modulus_gpa": 202.182, "shear_modulus_gpa": 114.929, "failures": [], "structure_from_the_learned_potential": {"cubic_cell_side_angstrom": 9.19, "positions_angstrom": {"C": [[1.559, 8.256, 3.752], [5.899, 8.177, 3.936], [1.425, 6.81, 3.907], [5.653, 2.811, 1.531], [1.434, 5.844, 1.716], [5.726, 8.935, 6.363], [0.783, 3.736, 4.181], [8.455, 4.763, 0.068], [3.754, 5.974, 7.063], [1.58, 4.686, 8.218], [7.666, 4.394, 5.051], [4.157, 1.852, 8.106], [4.839, 6.159, 2.086], [2.006, 2.167, 0.078], [9.15, 6.297, 3.653], [8.257, 1.402, 7.246], [8.146, 7.426, 3.887], [6.899, 5.911, 7.78], [5.379, 0.884, 5.52], [5.757, 4.216, 1.207], [3.441, 8.093, 2.267], [3.52, 8.493, 5.949], [0.107, 6.473, 7.582], [9.04, 4.982, 4.596], [7.654, 0.631, 4.357], [6.494, 8.541, 0.981], [6.853, 5.08, 1.937], [2.24, 4.035, 4.561], [8.22, 5.82, 8.187], [2.973, 2.677, 8.442], [1.246, 1.308, 4.799], [6.26, 0.628, 1.711], [2.059, 0.923, 2.176], [1.03, 8.418, 6.172], [3.537, 4.049, 2.542], [2.503, 6.638, 7.068], [4.749, 7.918, 6.283], [7.933, 3.654, 6.377], [7.336, 0.58, 8.148], [6.228, 1.773, 0.826], [0.584, 4.11, 9.009], [0.363, 2.311, 4.646], [7.529, 2.225, 6.191], [2.376, 7.855, 6.368], [5.568, 2.338, 7.706], [6.785, 7.218, 3.543], [4.057, 2.916, 3.327], [9.163, 6.108, 2.106], [1.964, 0.795, 0.67], [1.406, 5.968, 7.659], [2.784, 3.984, 7.977], [6.597, 8.797, 7.334], [3.782, 0.568, 5.189], [6.226, 5.964, 6.522], [2.291, 6.084, 2.916], [6.443, 1.65, 8.67], [8.072, 2.007, 4.729], [6.124, 5.948, 2.953], [7.653, 8.989, 0.192], [2.289, 8.787, 2.755], [0.781, 9.045, 4.736], [5.163, 8.256, 0.281], [4.915, 6.628, 6.657], [3.718, 6.765, 2.852], [3.264, 2.886, 4.627], [4.427, 4.824, 1.566], [5.456, 5.331, 4.21], [8.826, 9.095, 0.892], [7.394, 3.206, 4.08], [2.695, 1.629, 5.251], [0.839, 2.891, 0.378], [2.828, 8.865, 0.125], [3.903, 8.438, 1.028], [4.017, 5.905, 4.174], [9.068, 7.534, 6.604], [5.748, 0.989, 2.918], [6.191, 0.397, 4.212], [3.812, 4.64, 7.346], [8.524, 8.771, 4.305], [2.946, 4.943, 3.596], [0.692, 0.327, 0.196], [5.964, 2.145, 6.22], [8.11, 5.247, 1.472], [6.464, 5.326, 5.323], [5.124, 2.289, 2.741]], "H": [[5.076, 8.959, 8.662], [1.061, 0.102, 6.815], [5.923, 4.314, 0.141], [5.684, 3.392, 7.928], [1.575, 4.829, 1.404], [4.721, 4.163, 7.073], [7.739, 3.963, 9.056], [7.382, 4.068, 7.194], [8.854, 2.072, 7.854], [6.81, 7.736, 1.627], [8.973, 7.106, 1.708], [2.534, 1.906, 6.297], [1.162, 1.394, 2.556], [3.97, 3.244, 5.38], [8.246, 8.165, 6.901], [0.721, 3.651, 3.085], [2.699, 3.635, 1.967], [4.861, 7.982, 3.853], [0.295, 5.34, 5.519], [4.293, 1.282, 9.009], [0.091, 2.46, 1.032], [8.829, 8.966, 1.965], [3.87, 1.121, 7.358], [6.35, 3.018, 3.988], [6.628, 7.817, 7.772], [2.161, 7.998, 0.028], [1.721, 6.465, 0.872], [5.125, 6.693, 1.22], [5.631, 3.04, 5.705], [7.779, 3.374, 3.085], [8.614, 7.051, 5.741], [5.307, 4.278, 3.995], [3.15, 9.042, 8.303], [6.179, 5.781, 8.575], [5.156, 7.314, 8.918], [3.61, 6.339, 5.053], [3.85, 4.992, 0.659], [8.988, 3.696, 6.646], [2.899, 1.577, 2.392], [8.929, 0.769, 6.709], [3.826, 0.301, 4.131], [2.216, 4.477, 5.555], [1.683, 6.511, 4.916], [0.626, 0.297, 8.32]]}}, "structure_relaxed_by_dft": {"cubic_cell_side_angstrom": 9.19, "positions_angstrom": {"C": [[1.555, 8.26, 3.774], [5.885, 8.18, 3.912], [1.421, 6.809, 3.924], [5.656, 2.804, 1.537], [1.425, 5.851, 1.719], [5.736, 8.929, 6.359], [0.785, 3.732, 4.182], [8.452, 4.764, 0.076], [3.76, 5.962, 7.048], [1.586, 4.671, 8.202], [7.684, 4.39, 5.047], [4.164, 1.848, 8.082], [4.831, 6.148, 2.087], [2.014, 2.165, 0.087], [9.155, 6.296, 3.664], [8.265, 1.404, 7.262], [8.133, 7.396, 3.967], [6.895, 5.916, 7.793], [5.396, 0.885, 5.516], [5.756, 4.209, 1.215], [3.402, 8.072, 2.234], [3.533, 8.485, 5.926], [0.113, 6.477, 7.598], [9.051, 4.976, 4.595], [7.663, 0.635, 4.349], [6.457, 8.534, 0.996], [6.852, 5.085, 1.941], [2.234, 4.035, 4.569], [8.221, 5.833, 8.201], [2.979, 2.667, 8.433], [1.245, 1.312, 4.816], [6.266, 0.629, 1.711], [2.076, 0.928, 2.175], [1.044, 8.423, 6.198], [3.527, 4.037, 2.55], [2.514, 6.631, 7.068], [4.775, 7.9, 6.236], [7.966, 3.654, 6.374], [7.316, 0.576, 8.15], [6.216, 1.766, 0.82], [0.589, 4.105, 9.008], [0.366, 2.315, 4.65], [7.545, 2.228, 6.193], [2.396, 7.853, 6.368], [5.583, 2.363, 7.701], [6.775, 7.213, 3.562], [4.06, 2.912, 3.356], [9.154, 6.138, 2.114], [1.957, 0.797, 0.675], [1.414, 5.959, 7.653], [2.79, 3.969, 7.956], [6.601, 8.79, 7.334], [3.796, 0.571, 5.17], [6.228, 5.936, 6.523], [2.288, 6.087, 2.917], [6.434, 1.658, 8.67], [8.075, 2.013, 4.728], [6.121, 5.941, 2.962], [7.633, 9.015, 0.224], [2.256, 8.771, 2.749], [0.78, 9.045, 4.767], [5.149, 8.246, 0.261], [4.922, 6.613, 6.634], [3.709, 6.757, 2.851], [3.26, 2.894, 4.653], [4.417, 4.813, 1.572], [5.463, 5.319, 4.217], [8.788, 9.173, 0.944], [7.399, 3.209, 4.075], [2.699, 1.625, 5.251], [0.849, 2.897, 0.389], [2.795, 8.861, 0.086], [3.862, 8.402, 0.99], [4.016, 5.907, 4.177], [9.082, 7.538, 6.626], [5.795, 1.023, 2.939], [6.189, 0.402, 4.221], [3.824, 4.622, 7.316], [8.528, 8.773, 4.34], [2.944, 4.938, 3.602], [0.661, 0.357, 0.224], [5.983, 2.157, 6.216], [8.107, 5.265, 1.472], [6.485, 5.318, 5.327], [5.118, 2.292, 2.76]], "H": [[5.073, 8.963, 8.653], [1.095, 0.103, 6.85], [5.915, 4.304, 0.148], [5.686, 3.42, 7.92], [1.56, 4.829, 1.42], [4.731, 4.148, 7.035], [7.739, 3.961, 9.067], [7.43, 4.082, 7.199], [8.868, 2.068, 7.87], [6.786, 7.711, 1.612], [8.969, 7.145, 1.734], [2.531, 1.869, 6.306], [1.198, 1.438, 2.557], [3.947, 3.273, 5.419], [8.248, 8.173, 6.891], [0.713, 3.647, 3.082], [2.696, 3.615, 1.971], [4.85, 8.026, 3.728], [0.313, 5.332, 5.52], [4.314, 1.259, 8.971], [0.106, 2.47, 1.056], [8.803, 9.083, 2.024], [3.899, 1.14, 7.303], [6.352, 3.028, 3.993], [6.645, 7.802, 7.758], [2.125, 8.006, 9.139], [1.725, 6.466, 0.873], [5.123, 6.681, 1.22], [5.642, 3.046, 5.695], [7.77, 3.375, 3.071], [8.625, 7.058, 5.736], [5.304, 4.267, 3.992], [3.127, 9.08, 8.275], [6.173, 5.768, 8.593], [5.182, 7.3, 8.903], [3.606, 6.34, 5.054], [3.835, 4.979, 0.664], [9.027, 3.68, 6.628], [2.95, 1.544, 2.38], [8.926, 0.757, 6.722], [3.852, 0.324, 4.108], [2.189, 4.487, 5.561], [1.676, 6.503, 4.93], [0.585, 0.279, 8.349]]}}, "run_times": ["melt and quenches on learned NEPs in LAMMPS, and an anneal on PET-MAD-S 1.6, 6 runs (129 to 130 atoms): 5,615 to 5,937 s each on 4 vCPUs (Intel Xeon).", "r²SCAN+rVV10 relaxation in VASP, 6 runs (129 to 130 atoms): 371 to 886 s each on 16 vCPUs (AMD EPYC, Intel Xeon).", "a step, with no result, 4 runs: 55 to 5,319 s each on 16 vCPUs (AMD EPYC, Intel Xeon).", "r²SCAN+rVV10 elastic constants in VASP, 6 runs (129 to 130 atoms): 649 to 968 s each on 16 vCPUs (AMD EPYC).", "HSE06 levels in VASP, 4 runs (129 to 130 atoms): 73 to 115 s each on 16 vCPUs (AMD EPYC, Intel Xeon).", "r²SCAN optical spectrum in VASP, 4 runs (129 to 130 atoms): 179 to 410 s each on 16 vCPUs (AMD EPYC, Intel Xeon)."]}